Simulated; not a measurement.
{"reaction": "Co(SiCl3)(CO)4 → Co(SiCl3)(CO)3 + CO", "what": "Loss of CO from tetracarbonyl(trichlorosilyl)cobalt as a neutral molecule, in the gas", "ligands": {"SiCl3": "trichlorosilyl", "CO": "carbonyl"}, "about": "Each species is calculated as one uncharged molecule in vacuum, in its lowest form found, whatever its form in a real solid, liquid or vapour. Molecules are chosen to fill series, and some have never been made.", "series": ["Loss of CO from Co(CO)4Z as a neutral molecule, in the gas"], "method": {"program": "The DFT code, in Gaussian basis sets, with all electrons and scalar relativity (X2C).", "structures": "Shapes, conformers and spins were searched with the learned potential OrbMol-v2. The lowest few of each spin were then relaxed in PBE0-D3(BJ), which also gave the harmonic vibrations. That used x2c-TZVPPall on C and H, and the energies' basis on other atoms.", "energies": "Single points on those structures, each with a search for lower electronic states, in x2c-TZVPPall (quadruple zeta from K on) with added diffuse functions, and with no counterpoise correction. Open shells are unrestricted, and so is a singlet where that lowers it. Each species has the spin that is lowest in ωB97M-V, which is the main method. ωB97M(2) is a double hybrid. Its second-order term can fail badly for a partly filled d shell, above all in the first row.", "CCSD(T)": "On restricted Hartree–Fock orbitals, in x2c-TZVPPall, plus MP2's change on going to x2c-QZVPPall with added diffuse functions. Hf to Hg instead have cc-pwCVTZ-PP and cc-pwCVQZ-PP, with core potentials. The valence is correlated, with any shells just under it, and the rest is frozen. It isn't extrapolated to a complete basis.", "thermal_terms": "An ideal gas at 1 bar, of rigid rotors with PBE0-D3(BJ)'s unscaled harmonic vibrations. The entropy of modes under about 100 cm⁻¹ is damped by Grimme's formula. Only one conformer counts, so entropies and free energies of floppy molecules are rough. All the methods share these terms, and the spin–orbit shift.", "charges_and_bond_orders": "Intrinsic charges and spin populations come from the DFT code's own form of intrinsic atomic orbitals, and bond orders are Wiberg–Mayer indices in similar orbitals.", "spin_orbit_coupling": "Only degenerate radicals' first-order lowering is counted, from their PBE0 orbitals, or for a free atom from the DFT code's built-in PBE atom."}, "check_against_measurements": "On 25 measured binding enthalpies of neutral ligands (mostly CO on transition metals, and amines and ethers on group 13), ωB97M-V is off by a mean of 13 kJ/mol (12%), and misses the marks that were set beforehand. Its changes between like molecules are 52% off, and 23 of the 27 clear ones have the right sign. The other methods' mean errors are PBE0-D3(BJ) 14% (a miss), r²SCAN-D4 17% (a miss), ωB97M(2) 27% (a miss), CCSD(T) 9.9% on 18. CCSD(T)'s leaves out 2 cases with a free Cu atom or opposed spins, withheld by a rule made after this check showed that such values can be far off.", "check_of_the_search": "Of 139 random reactions that were searched again, with 2.5 times the effort and other random starts, 0 of 263 species and 2 of 32 saddles came out over 4 kJ/mol lower. The largest fall in a barrier was 41 kJ/mol (13%). The reaction enthalpies moved by a mean of 0.1 kJ/mol (0.04%). That leaves out 1 whose repeat hadn't ended.", "doubts": ["Some of these results are doubtful; see the notes after them."], "products_less_reactants": {"enthalpy_at_298_K_kJ_per_mol": {"ωB97M-V": 138.3, "PBE0-D3(BJ)": 155.6, "r²SCAN-D4": 168.6, "ωB97M(2)": 183.0, "CCSD(T)": 149.4}, "agreement": "The 5 values agree on its sign. They span 45 kJ/mol, or 32% of ωB97M-V's.", "its_parts_kJ_per_mol": {"ωB97M-V electronic energy": 145.2, "spin–orbit shift": 0.0, "PBE0-D3(BJ) zero-point energy": -9.9, "heating to 298 K": 3.0}, "PBE0-D3(BJ)_entropy_at_298_K_J_per_mol_K": 169, "ωB97M-V_Gibbs_energy_at_1_bar_kJ_per_mol": {"298 K": 88, "500 K": 53, "700 K": 19}, "D3(BJ)_dispersion's_part_of_PBE0's_value_kJ_per_mol": 12.7}, "the_broken_bond_in_PBE0-D3(BJ)": {"ligand": "CO", "distances_Å": {"Co–C": 1.78}, "bond_order": 0.67, "relaxed_force_constant_N_per_m": 281, "ligand's_intrinsic_charge_e": -0.06, "ligand's_Bader_charge_e": -0.07, "electronic_energy_to_part_the_unrelaxed_fragments_kJ_per_mol": 210, "their_relaxation_afterwards_kJ_per_mol": {"the rest": -48, "the ligand": 0}}, "ceilings_on_the_rate": {"method": "A rough ceiling, as no path was searched: the equilibrium constant, times the rate at which the two products would rejoin if every collision of hard spheres 5 Å across did so, and at most kT/h. A barrier to rejoining, a change of spin or the need to line up makes the real rate lower, perhaps by powers of ten. It's the forward rate alone, in the high-pressure limit, so a small molecule at a reactor's pressure can be far slower, and a surface far faster. The rates aren't checked against measurements, and an error of 10 kJ/mol changes one 8-fold at 300 °C. The methods share their entropies, whose error can be tenfold too, and isn't in the spread.", "200 °C": {"log10_of_the_rate_per_s": {"ωB97M-V": 3.5, "PBE0-D3(BJ)": 1.6, "r²SCAN-D4": 0.2, "ωB97M(2)": -1.4, "CCSD(T)": 2.3}, "spread_across_methods_in_powers_of_ten": 4.9, "in_ωB97M-V": {"set_by": "the products' parting", "ΔH_kJ_per_mol": 137, "log10_of_the_prefactor_of_exp(−ΔH/RT)_per_s": 18.7}}, "300 °C": {"log10_of_the_rate_per_s": {"ωB97M-V": 6.2, "PBE0-D3(BJ)": 4.6, "r²SCAN-D4": 3.4, "ωB97M(2)": 2.1, "CCSD(T)": 5.1}, "spread_across_methods_in_powers_of_ten": 4.1, "in_ωB97M-V": {"set_by": "the products' parting", "ΔH_kJ_per_mol": 136, "log10_of_the_prefactor_of_exp(−ΔH/RT)_per_s": 18.6}}, "400 °C": {"log10_of_the_rate_per_s": {"ωB97M-V": 8.0, "PBE0-D3(BJ)": 6.7, "r²SCAN-D4": 5.6, "ωB97M(2)": 4.5, "CCSD(T)": 7.1}, "spread_across_methods_in_powers_of_ten": 3.5, "in_ωB97M-V": {"set_by": "the products' parting", "ΔH_kJ_per_mol": 135, "log10_of_the_prefactor_of_exp(−ΔH/RT)_per_s": 18.5}}}, "species": [{"species": "Co(SiCl3)(CO)4", "name": "tetracarbonyl(trichlorosilyl)cobalt", "formula": "C4Cl3CoO4Si", "spin": "singlet", "spins_tried": ["singlet", "triplet"], "starts_relaxed": {"by the learned potential": 22, "by DFT, until clearly higher": 4}, "in_PBE0-D3(BJ)": {"bonds_to_the_centre": [{"ligand": "SiCl3", "count": 1, "distances_Å": {"Co–Si": 2.268}, "bond_order": 0.49, "relaxed_force_constant_N_per_m": 153, "ligand's_intrinsic_charge_e": -0.15}, {"ligand": "CO", "count": 4, "distances_Å": {"Co–C": 1.779}, "bond_order": 0.65, "relaxed_force_constant_N_per_m": 268, "ligand's_intrinsic_charge_e": -0.12}], "angles_degrees": {"C–Co–C": [96, 119], "C–Co–Si": [84, 180]}, "centre's_charge_e": {"intrinsic": 0.57, "Bader": 0.34}, "dipole_moment_D": 2.55, "highest_filled_level_eV": -8.16, "orbital_gap_eV": 6.42, "zero_point_energy_kJ_per_mol": 107.8, "entropy_at_298_K_J_per_mol_K": 520, "strongest_harmonic_infrared_bands_[cm⁻¹,km/mol]": [[586, 149], [603, 338], [2144, 1897], [2161, 445], [2215, 317]], "atoms_Å": "Co 0.000 0.000 0.000; Cl 1.412 1.947 2.670; Si 0.120 0.416 2.226; Cl 0.768 -1.209 3.297; Cl -1.693 0.948 3.026; C 1.742 -0.330 0.142; O 2.853 -0.545 0.203; C -1.159 -1.263 0.473; O -1.901 -2.075 0.746; C -0.094 -0.326 -1.747; O -0.153 -0.534 -2.858; C -0.556 1.686 -0.111; O -0.914 2.756 -0.212"}}, {"species": "Co(SiCl3)(CO)3", "name": "tricarbonyl(trichlorosilyl)cobalt", "formula": "C3Cl3CoO3Si", "spin": "singlet", "spins_tried": ["singlet", "triplet"], "electronic_energies_of_other_low_spins_over_this_one_kJ_per_mol": {"triplet": {"ωB97M-V": 17.2, "PBE0-D3(BJ)": 25.2, "r²SCAN-D4": 67.4, "ωB97M(2)": 203.8}}, "starts_relaxed": {"by the learned potential": 34, "by DFT, until clearly higher": 5}, "in_PBE0-D3(BJ)": {"bonds_to_the_centre": [{"ligand": "SiCl3", "count": 1, "distances_Å": {"Co–Si": 2.179}, "bond_order": 0.55, "relaxed_force_constant_N_per_m": 170, "ligand's_intrinsic_charge_e": -0.15}, {"ligand": "CO", "count": 2, "distances_Å": {"Co–C": 1.751}, "bond_order": 0.79, "relaxed_force_constant_N_per_m": 284, "ligand's_intrinsic_charge_e": -0.13}, {"ligand": "CO", "count": 1, "distances_Å": {"Co–C": 1.78}, "bond_order": 0.73, "relaxed_force_constant_N_per_m": 268, "ligand's_intrinsic_charge_e": -0.06}], "angles_degrees": {"C–Co–C": [97, 98, 132], "C–Co–Si": [90, 161]}, "centre's_charge_e": {"intrinsic": 0.47, "Bader": 0.36}, "dipole_moment_D": 0.88, "highest_filled_level_eV": -7.59, "orbital_gap_eV": 4.95, "zero_point_energy_kJ_per_mol": 84.5, "entropy_at_298_K_J_per_mol_K": 492, "strongest_harmonic_infrared_bands_[cm⁻¹,km/mol]": [[447, 74], [618, 454], [2113, 1272], [2138, 494], [2191, 640]], "atoms_Å": "Co 0.000 0.000 0.000; Cl 1.962 -1.690 -2.706; Si 1.191 -1.629 -0.821; Cl -0.814 -2.275 -0.873; Cl 2.290 -2.951 0.274; C 0.760 -0.233 1.560; O 1.304 -0.281 2.558; C 0.430 1.003 -1.370; O 0.771 1.721 -2.183; C -1.392 0.957 0.561; O -2.279 1.564 0.917"}}, {"species": "CO", "name": "carbon monoxide", "formula": "CO", "smiles": "[C-]#[O+]", "spin": "singlet"}], "notes_on_the_results": {"doubts": ["In ωB97M-V the triplet of Co(SiCl3)(CO)3 is only 17 kJ/mol higher, which is too little to be sure of its spin.", "CCSD(T) is unsure for Co(SiCl3)(CO)4, whose T1 diagnostic is 0.043.", "CCSD(T) is unsure for Co(SiCl3)(CO)3, whose T1 diagnostic is 0.048."]}, "run_times": ["search over shapes, conformers and spins, with the learned potential OrbMol-v2, 3 runs (2 to 13 atoms): 11 to 176 s each on 4 vCPUs (AMD EPYC, Intel Xeon).", "PBE0-D3(BJ) relaxations and vibrations, in the DFT code, 2 runs (11 to 13 atoms): 1,359 to 2,736 s each on 8 vCPUs (AMD EPYC).", "single points in four functionals, with PBE0's charges and bond orders, in the DFT code, 3 runs (11 to 13 atoms): 281 to 475 s each on 8 vCPUs (AMD EPYC).", "PBE0-D3(BJ) relaxations and vibrations, in the DFT code (2 atoms): 6 s on 4 vCPUs (AMD EPYC).", "single points in four functionals, with PBE0's charges and bond orders, in the DFT code (2 atoms): 9 s on 4 vCPUs (AMD EPYC).", "CCSD(T) in a triple-zeta basis, and MP2 in a quadruple-zeta one, in the DFT code (13 atoms): 35 s on one H200.", "CCSD(T) in a triple-zeta basis, and MP2 in a quadruple-zeta one, in the DFT code (11 atoms): 967 s on 16 vCPUs (AMD EPYC).", "CCSD(T) in a triple-zeta basis, and MP2 in a quadruple-zeta one, in the DFT code (2 atoms): 3 s on 4 vCPUs (AMD EPYC).", "PBE0-D3(BJ) single points of the two unrelaxed fragments, in the DFT code (11 atoms): 95 s on 8 vCPUs (AMD EPYC)."]}